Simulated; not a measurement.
{"formula": "GdAgGe", "space_group": "P-62m", "property": "relaxed structure and ground state", "method": {"name": "r²SCAN", "program": "dft", "in_general": "The crystal is relaxed with density functional theory in a plane-wave PAW code, using r²SCAN, a meta-GGA functional, with spin. DFT starts from a learned potential's guess (PET-MAD or PET-OMat) where that lies near the starting structure, and from the starting structure too where the guess goes far. A few collinear magnetic orders are tried wherever a moment survives, and the relaxation keeps the starting symmetry unless such an order lowers it. All this is at 0 K, for perfectly ordered crystals, without zero-point energy, spin–orbit coupling, a Hubbard U or long-range dispersion forces."}, "structure": {"cell": {"a": 7.19, "c": 4.241}, "sites": [["Gd", "3f", 0.4153, 0, 0], ["Ag", "3g", 0.7502, 0, 0.5], ["Ge", "1a", 0, 0, 0], ["Ge", "2d", "1/3", "2/3", 0.5]], "relaxed_in": "r²SCAN", "starting_structure": "a measured one from the Crystallography Open Database", "before_relaxation": {"space_group": "P-62m", "cell": {"a": 7.165, "c": 4.234}, "sites": [["Gd", "3f", 0.4167, 0, 0], ["Ag", "3g", 0.7513, 0, 0.5], ["Ge", "1a", 0, 0, 0], ["Ge", "2d", "1/3", "2/3", 0.5]]}}, "values": {"volume_Å3_per_atom": 21.1, "density_g_per_cm3": 8.86, "formation_energy_eV_per_atom": -0.673, "cohesive_energy_eV_per_atom": 4.26, "band_gap_eV": 0.0, "magnetic_order": "antiferromagnetic", "net_spin_moment_μB_per_formula_unit": 0.0, "largest_atomic_spin_moment_μB": 7.1}, "measured": ["Measured at an unlisted temperature: a = 7.165 Å and c = 4.234 Å (Gibson et al., Journal of Alloys and Compounds, 1996; COD 1509361). The relaxed volume is 0.9% larger. In the measured cell, the relaxed fractional coordinates put every atom within 0.01 Å of its measured place."], "notes_on_the_results": {"notes": ["Relaxed GdAgGe: space group P-62m, 9 atoms in the primitive cell, 21.10 Å³ per atom, 8.86 g/cm³", "Neighbours: Gd has 5 Ge (1 at 2.99 and 4 at 3.03 Å), 6 Ag (2 at 3.21 and 4 at 3.36 Å) and 4 Gd at 3.75 Å. Ag has 4 Ge (2 at 2.75 and 2 at 2.78 Å), 2 Ag at 3.11 Å and 6 Gd (2 at 3.21 and 4 at 3.36 Å). Ge1 has 6 Ag at 2.78 Å and 3 Gd at 2.99 Å. Ge2 has 3 Ag at 2.75 Å and 6 Gd at 3.03 Å.", "Formation energy: −0.673 eV per atom, from ferromagnetic hcp Gd (space group P6_3/mmc), fcc Ag (space group Fm-3m) and Ge (space group Fd-3m).", "Magnetism: undecided, since the lowest states are too close to rank with confidence. One has a net moment of 2.4 μB per formula unit, and the results here are for another, which is antiferromagnetic, with no net moment. Spins are opposed in 1/3 of the Gd–Gd pairs at 3.75 Å and in none at 4.24 Å. The spins form (100) layers 1.1 to 2.6 Å apart, three up and three down. The moments within atomic spheres, whose radii are about 0.4 of each atom's shortest bond and so grow with it, are Gd ±7.09; Ge2 ±0.07 and ±0.02 μB.", "This is the lowest state found from nine collinear starts. On the structure relaxed from parallel spins, rougher runs with fewer k-points give the states these energies in meV per Gd, by the share of Gd–Gd pairs that are opposed: this order (1/3 at 3.75 Å, none at 4.24 Å and 2/3 at 5.17 Å), −10.0; 2/3 at 3.75 Å, none at 4.24 Å and 2/3 at 5.17 Å, −8.5; 2/3 at 3.75 Å, none at 4.24 Å and none at 5.17 Å, −5.8; none at 3.75 Å, all at 4.24 Å and none at 5.17 Å, −3.8; parallel, 0. With the full k-points, and relaxed only where that promised a gain, this state lies 11.0 meV per Gd below parallel spins. Relaxing this order promised next to no gain, so its structure is the one to which the parallel start relaxed. The list leaves out further states, from −3.2 up.", "Band gap (r²SCAN): none, as the valence and conduction bands overlap, by at least 0.28 eV. The density of states at the Fermi level, averaged over about 0.1 eV, is 0.08 per eV per atom."]}, "run_times": {"this_calculation": ["r²SCAN single point, 9 runs (spin-polarised): from 15 s (9 atoms, 225 k-points, light settings) to 73 s (9 atoms, 576 k-points) on 4 vCPUs (AMD EPYC), summing to 4.9 min.", "r²SCAN single point, 8 runs (spin-polarised): from 26 s (9 atoms, 576 k-points) to 80 s (18 atoms, 288 k-points) on 16 vCPUs, summing to 5.8 min.", "r²SCAN relaxation (9 atoms, 225 k-points, spin-polarised, 4 steps): 19 s on 16 vCPUs (AMD EPYC).", "r²SCAN single point with band energies, 3 runs (18 atoms, 288 k-points, spin-polarised): from 89 s (bands at 28 k-points) to 2.8 min (bands at 182 k-points) on 16 vCPUs (AMD EPYC), summing to 5.8 min.", "Together these used 3.5 vCPU-hours."]}}